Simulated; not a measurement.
{"formula": "Au2Ge2Bi", "space_group": "I4/mmm", "property": "Bader charges", "method": {"name": "r²SCAN, with Bader's analysis of the density", "program": "our DFT code", "known_error": "In our tests on over 100 crystals, our DFT code's and VASP's mean charges of an element differed by 0.01 e in the median, and by about 0.3 e at most, in perchlorates, where our DFT code's match a calculation with all the electrons."}, "notes": ["A Bader charge is not an oxidation state: in a salt it's usually smaller, and in an alloy it also counts how the atoms share the space.", "Our own script averages the atoms' charges, and gives any maximum of the density on a bond between two like atoms of a non-metal or metalloid to those atoms.", "Electrons between the atoms, as in an electride, count as an atom's unless the density has a maximum there.", "The values leave out spin–orbit coupling."], "values": {"mean_charges_e": {"Au": -0.63, "Ge": 0.35, "Bi": 0.55}, "mean_basin_volumes_Å3": {"Au": 22.6, "Ge": 17.3, "Bi": 26.7}}, "structure": {"cell": {"a": 4.173, "c": 12.23}, "sites": [["Au", "4e", 0, 0, 0.3883], ["Ge", "4d", 0, 0.5, 0.25], ["Bi", "2a", 0, 0, 0]], "relaxed_in": "r²SCAN", "starting_structure": "a calculated one from the Alexandria database"}, "ground_state": {"method": "r²SCAN", "program": "our DFT code", "energy_above_hull_meV_per_atom": 172, "magnetic_order": "none"}, "run_times": {"this_property": ["Our DFT code, r²SCAN single point with Bader charges (5 atoms, 800 k-points): 10 s on 4 vCPUs (AMD EPYC)."]}}